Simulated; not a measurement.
{"formula": "Ba(PF6)2", "space_group": "P-4m2", "property": "infrared spectrum", "method": {"name": "r²SCAN+rVV10, from the harmonic vibrations at Γ and the Born charges, with the response to a field in r²SCAN", "program": "dft", "known_error": "In our tests of r²SCAN on 200 measured infrared and Raman lines of 41 crystals, half of the frequencies were within 1.6% and nine in ten within 7%, soft ones worst, but no intensity was compared with a measurement."}, "notes": ["By symmetry, the optical modes are 6A1 + 3B1, seen in Raman spectra alone; 6B2 + 12E, seen in both Raman and infrared spectra; and 3A2, seen in neither.", "Only a few kinds of bond are examined in naming a mode's motion, so it may also stretch others.", "The lines are at their harmonic, transverse frequencies. Stability away from Γ wasn't calculated. Intensities are areas, averaged over directions and for a mole of the formula as it's written. A relative one has the largest as 100, and is null where symmetry forbids the line. Brackets give the direction of the field that is absorbed. Only the main shares of the kinetic energy are given.", "The remaining notes are on the crystal's structure and ground state.", "The gap of a halide in r²SCAN+rVV10 is typically 25 to 35% too narrow, by our tests."], "caution": "Some of these results are doubtful; see the notes after them.", "structure": {"cell": {"a": 5.858, "c": 6.434}, "sites": [["Ba", "1a", 0, 0, 0], ["P", "2g", 0, 0.5, 0.2886], ["F", "2g", 0, 0.5, 0.0287], ["F", "2g", 0, 0.5, 0.5317], ["F", "8l", 0.1943, 0.3035, 0.278]], "relaxed_in": "r²SCAN+rVV10", "starting_structure": "a calculated one, made by putting other elements into a structure from the Materials Project or the Crystallography Open Database and relaxing it with the learned potential PET-OMat"}, "values": {"infrared_active_lines": 18, "strongest_line_cm-1": 802, "its_intensity_km_per_mol": 2109, "total_intensity_km_per_mol": 4280, "highest_polar_longitudinal_frequency_cm-1": 952, "lines": [{"frequency_cm-1": 56, "symmetry": "E (⊥ c)", "relative_intensity": 0, "raman_active": true, "kinetic_energy": "F 73%, Ba 19%"}, {"frequency_cm-1": 76, "symmetry": "E (⊥ c)", "relative_intensity": 0, "raman_active": true, "kinetic_energy": "F 91%", "motion": "turns PF₆ groups"}, {"frequency_cm-1": 86, "symmetry": "A2", "relative_intensity": null, "raman_active": false, "kinetic_energy": "F 100%", "motion": "turns PF₆ groups"}, {"frequency_cm-1": 95, "symmetry": "B1", "relative_intensity": null, "raman_active": true, "kinetic_energy": "F 100%", "motion": "turns PF₆ groups"}, {"frequency_cm-1": 99, "symmetry": "E (⊥ c)", "relative_intensity": 0, "raman_active": true, "kinetic_energy": "F 85%", "motion": "turns PF₆ groups"}, {"frequency_cm-1": 101, "symmetry": "A1", "relative_intensity": null, "raman_active": true, "kinetic_energy": "F 77%, P 23%", "motion": "shifts PF₆ groups"}, {"frequency_cm-1": 127, "symmetry": "B2 (∥ c)", "relative_intensity": 3, "raman_active": true, "kinetic_energy": "Ba 68%, F 25%"}, {"frequency_cm-1": 129, "symmetry": "E (⊥ c)", "relative_intensity": 7, "raman_active": true, "kinetic_energy": "F 55%, Ba 37%"}, {"frequency_cm-1": 301, "symmetry": "E (⊥ c)", "relative_intensity": 0, "raman_active": true, "kinetic_energy": "F 100%", "motion": "bends PF₆ groups"}, {"frequency_cm-1": 314, "symmetry": "A2", "relative_intensity": null, "raman_active": false, "kinetic_energy": "F 100%", "motion": "bends PF₆ groups"}, {"frequency_cm-1": 323, "symmetry": "B1", "relative_intensity": null, "raman_active": true, "kinetic_energy": "F 100%", "motion": "bends PF₆ groups"}, {"frequency_cm-1": 324, "symmetry": "E (⊥ c)", "relative_intensity": 0, "raman_active": true, "kinetic_energy": "F 100%", "motion": "bends PF₆ groups"}, {"frequency_cm-1": 463, "symmetry": "E (⊥ c)", "relative_intensity": 0, "raman_active": true, "kinetic_energy": "F 100%", "motion": "bends PF₆ groups"}, {"frequency_cm-1": 467, "symmetry": "B2 (∥ c)", "relative_intensity": 0, "raman_active": true, "kinetic_energy": "F 99%", "motion": "bends PF₆ groups"}, {"frequency_cm-1": 471, "symmetry": "A1", "relative_intensity": null, "raman_active": true, "kinetic_energy": "F 99%", "motion": "bends PF₆ groups"}, {"frequency_cm-1": 472, "symmetry": "E (⊥ c)", "relative_intensity": 0, "raman_active": true, "kinetic_energy": "F 100%", "motion": "bends PF₆ groups"}, {"frequency_cm-1": 526, "symmetry": "A1", "relative_intensity": null, "raman_active": true, "kinetic_energy": "F 99%", "motion": "stretches P–F antisymmetrically"}, {"frequency_cm-1": 542, "symmetry": "E (⊥ c)", "relative_intensity": 7, "raman_active": true, "kinetic_energy": "F 84%, P 16%", "motion": "bends PF₆ groups"}, {"frequency_cm-1": 546, "symmetry": "B2 (∥ c)", "relative_intensity": 7, "raman_active": true, "kinetic_energy": "F 83%, P 17%", "motion": "bends PF₆ groups"}, {"frequency_cm-1": 550, "symmetry": "B2 (∥ c)", "relative_intensity": 7, "raman_active": true, "kinetic_energy": "F 92%", "motion": "stretches P–F antisymmetrically"}, {"frequency_cm-1": 554, "symmetry": "A2", "relative_intensity": null, "raman_active": false, "kinetic_energy": "F 100%", "motion": "stretches P–F antisymmetrically"}, {"frequency_cm-1": 555, "symmetry": "E (⊥ c)", "relative_intensity": 9, "raman_active": true, "kinetic_energy": "F 80%, P 19%", "motion": "bends PF₆ groups"}, {"frequency_cm-1": 555, "symmetry": "A1", "relative_intensity": null, "raman_active": true, "kinetic_energy": "F 81%, P 19%", "motion": "bends PF₆ groups"}, {"frequency_cm-1": 560, "symmetry": "B1", "relative_intensity": null, "raman_active": true, "kinetic_energy": "F 100%", "motion": "stretches P–F antisymmetrically"}, {"frequency_cm-1": 710, "symmetry": "B2 (∥ c)", "relative_intensity": 4, "raman_active": true, "kinetic_energy": "F 96%", "motion": "stretches P–F symmetrically"}, {"frequency_cm-1": 713, "symmetry": "A1", "relative_intensity": null, "raman_active": true, "kinetic_energy": "F 95%", "motion": "stretches P–F symmetrically"}, {"frequency_cm-1": 802, "symmetry": "E (⊥ c)", "relative_intensity": 100, "raman_active": true, "kinetic_energy": "P 59%, F 41%", "motion": "stretches P–F antisymmetrically"}, {"frequency_cm-1": 832, "symmetry": "E (⊥ c)", "relative_intensity": 12, "raman_active": true, "kinetic_energy": "P 62%, F 38%", "motion": "stretches P–F antisymmetrically"}, {"frequency_cm-1": 880, "symmetry": "B2 (∥ c)", "relative_intensity": 45, "raman_active": true, "kinetic_energy": "F 51%, P 49%", "motion": "stretches P–F antisymmetrically"}, {"frequency_cm-1": 886, "symmetry": "A1", "relative_intensity": null, "raman_active": true, "kinetic_energy": "P 52%, F 48%", "motion": "stretches P–F antisymmetrically"}]}, "ground_state": {"method": "r²SCAN+rVV10", "program": "dft", "energy_above_hull_meV_per_atom": 17, "magnetic_order": "none"}, "notes_on_the_results": {"notes": ["The Born charges, as means over directions and each element's atoms, are 2.53 for Ba, 3.75 for P and −0.84 for F. A line's dipole needn't follow from the mean Born charges, since their principal values run from −1.26 to −0.49 for F.", "The stiffness against its softest strain is too small, or too uncertain, to tell whether the structure is mechanically stable.", "The remaining notes are on the crystal's structure and ground state.", "The crystal's relaxation moved far from the starting structure.", "The crystal lies 17 meV per atom above another structure of this formula, one built by analogy with a form of BaSb₂F₁₂, in space group P1."]}, "run_times": {"this_property": ["r²SCAN+rVV10 finite-difference Γ-point phonons with their ground state (15 atoms, 48 k-points): 36 s on 16 vCPUs (AMD EPYC).", "r²SCAN DFPT permittivity and Born charges with their ground state (15 atoms, 48 k-points, further k-points of its own for the field's response): 11 s on 16 vCPUs (AMD EPYC).", "Together these used 13 vCPU-minutes."]}}